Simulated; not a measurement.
{"formula": "C10H10N2O4", "space_group": "P-1", "property": "orbital make-up of the electronic states", "method": {"name": "r²SCAN+rVV10, with Löwdin's projections of the states", "program": "our DFT code", "known_error": "In our tests on 61 crystals, our DFT code and VASP agreed within 0.05 eV on a centre and 1 point on a share nine times in ten, but another choice of orbitals often changes a share by 10 to 60% of itself, and typically moves a centre by 0.1 eV, or by 0.3 for an early metal's d and 0.7 for a metal's p."}, "notes": ["Our DFT code projects the states on free atoms' orbitals, made orthogonal by Löwdin's method, and our own script averages over energy, so counts and shares are approximate.", "A shell's centre is the mean energy of the middle 80% of its filled states, over all its element's atoms, and its marks are the means around their 10% and 90% points. Its count includes its share of the bonds, so a formally empty shell has one too.", "What a shell has below the lowest energy that is counted, as in the 2s bands of N, O and F, is left out, so its count can be short.", "Energies are from the valence-band top, and states are counted down to −12 eV. A shell may have gaps between its marks, so its centre is a mean and needn't be a level. Weight in a distant band can pull a mark far out, and the centre too.", "The shares of the highest filled and the lowest empty state are means over any states that are degenerate with them. Those within 0.3 eV can differ, since a flatter band nearby can outweigh that state.", "The rest of the states lies in shells that aren't named, such as most elements' outer s, or in no orbital, as between the atoms.", "The remaining notes are on the crystal's structure and ground state.", "In a crystal of molecules, the gap in r²SCAN+rVV10 was typically 35 to 45% narrower than by G₀W₀ in our tests."], "values": {"filled_shells": {"C 2p": {"electrons_per_atom": 2.5, "centre_eV": -5.02, "lower_mark_eV": -9.2, "upper_mark_eV": -1.5}, "H 1s": {"electrons_per_atom": 0.6, "centre_eV": -4.86, "lower_mark_eV": -9.0, "upper_mark_eV": -2.2}, "O 2p": {"electrons_per_atom": 4.2, "centre_eV": -4.14, "lower_mark_eV": -8.0, "upper_mark_eV": -1.0}, "N 2p": {"electrons_per_atom": 3.7, "centre_eV": -2.74, "lower_mark_eV": -6.8, "upper_mark_eV": -0.7}}, "shares_within_0.3_eV_of_the_valence_band_top_percent": {"C 2p": 65, "N 2p": 23, "O 2p": 6, "H 1s": 4, "the rest": 1}, "shares_within_0.3_eV_of_the_conduction_band_bottom_percent": {"C 2p": 57, "N 2p": 28, "O 2p": 11, "H 1s": 1, "the rest": 3}, "shares_of_the_highest_filled_state_percent": {"C 2p": 73, "N 2p": 19, "H 1s": 4, "O 2p": 3, "the rest": 1}, "shares_of_the_lowest_empty_state_percent": {"C 2p": 56, "N 2p": 28, "O 2p": 11, "H 1s": 1, "the rest": 3}}, "structure": {"cell": {"a": 6.74, "b": 7.699, "c": 10.388, "alpha": 76.19, "beta": 79.95, "gamma": 70.36}, "sites": [["C", "2i", 0.2034, 0.3812, 0.3728], ["C", "2i", 0.2361, 0.4839, 0.1412], ["C", "2i", 0.2466, 0.6378, 0.0291], ["C", "2i", 0.2536, 0.4732, 0.8409], ["C", "2i", 0.2548, 0.6266, 0.892], ["C", "2i", 0.2486, 0.8158, 0.0286], ["C", "2i", 0.2457, 0.9188, 0.1313], ["C", "2i", 0.2603, 0.7987, 0.8183], ["C", "2i", 0.2605, 0.8822, 0.6769], ["C", "2i", 0.2998, 0.8154, 0.463], ["H", "2i", 0.0458, 0.3678, 0.3797], ["H", "2i", 0.1496, 0.9167, 0.4338], ["H", "2i", 0.1463, 0.8787, 0.2202], ["H", "2i", 0.1895, 0.0696, 0.0935], ["H", "2i", 0.2228, 0.4269, 0.4596], ["H", "2i", 0.2262, 0.1308, 0.6959], ["H", "2i", 0.3213, 0.247, 0.3629], ["H", "2i", 0.335, 0.6905, 0.4211], ["H", "2i", 0.4266, 0.8794, 0.4313], ["H", "2i", 0.4057, 0.8846, 0.1594], ["O", "2i", 0.2299, 0.5262, 0.2597], ["O", "2i", 0.2341, 0.3325, 0.1267], ["O", "2i", 0.2563, 0.9118, 0.901], ["O", "2i", 0.2852, 0.7516, 0.6051], ["N", "2i", 0.2401, 0.0539, 0.6253], ["N", "2i", 0.2512, 0.35, 0.7962]], "relaxed_in": "r²SCAN+rVV10", "starting_structure": "a measured one from the Crystallography Open Database"}, "ground_state": {"method": "r²SCAN+rVV10", "program": "our DFT code", "energy_above_hull_meV_per_atom": 298, "magnetic_order": "none"}, "notes_on_the_results": {"notes": ["The remaining notes are on the crystal's structure and ground state.", "Its volume ends 8% smaller than in the measured structure from which it began. The calculation leaves out thermal and zero-point expansion.", "Another structure of this formula, a measured one (COD 2218458) in space group P2_12_12_1, made of separate C₅H₅O₂N molecules, lies 125 meV per atom below the crystal."]}, "run_times": {"this_property": ["Our DFT code, r²SCAN+rVV10 single point with density of states (52 atoms, 48 k-points, 432-point k-mesh for the density of states): 4.6 min on 16 vCPUs (Intel Xeon)."]}}